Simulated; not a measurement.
{"formula": "Rb3Bi(AsO4)2", "space_group": "P-3m1", "property": "spin–orbit splittings at the band edges", "method": {"name": "r²SCAN with spin–orbit coupling", "program": "dft", "known_error": "In our tests on 11 semiconductors with no atom heavier than tellurium, r²SCAN's split-off energies were typically 5% under the measured ones (in Carrier and Wei, arXiv:cond-mat/0403409), while its gaps are usually too narrow, and its spin splittings have had only one test against measurement (Sakano et al., arXiv:1205.3005)."}, "notes": ["The bands, and so the gap, were made self-consistent with spin–orbit coupling, with no atom moved.", "The crystal has an inversion, which with time reversal keeps every level twofold, so no band's spins are split.", "The remaining notes are on the crystal's structure and ground state.", "With spin–orbit coupling a gap in r²SCAN is usually too narrow, so it needn't be nearer the real one than the gap without."], "structure": {"cell": {"a": 6.001, "c": 7.969}, "sites": [["Rb", "1a", 0, 0, 0], ["Rb", "2d", "1/3", "2/3", 0.2948], ["Bi", "1b", 0, 0, 0.5], ["As", "2d", "1/3", "2/3", 0.7523], ["O", "2d", "1/3", "2/3", 0.9591], ["O", "6i", 0.1798, 0.8202, 0.6744]], "relaxed_in": "r²SCAN", "starting_structure": "a calculated one from the Alexandria database"}, "values": {"r²SCAN_gap_without_the_coupling_eV": 3.18, "r²SCAN_gap_with_the_coupling_eV": 2.69, "valence_top_at": "H", "conduction_bottom_at": "A", "valence_spin_splitting_meV": 0, "valence_spin_splitting_coefficient_α_eV_Å": 0, "conduction_spin_splitting_meV": 0, "conduction_spin_splitting_coefficient_α_eV_Å": 0}, "ground_state": {"method": "r²SCAN", "program": "dft", "energy_above_hull_meV_per_atom": 18, "magnetic_order": "none"}, "notes_on_the_results": {"notes": ["Without the coupling, neither edge is a threefold level that lies clear of the other bands, so no split-off energy is given.", "The remaining notes are on the crystal's structure and ground state.", "Without spin–orbit coupling, a wide gap in r²SCAN of an oxide of Bi is typically within about 10% of the measured edge of absorption."]}, "run_times": {"this_property": ["r²SCAN+SOC single point with band energies (14 atoms, 36 k-points, with a search for the band edges over many further k-points): 20 s on 16 vCPUs (Intel Xeon)."]}}